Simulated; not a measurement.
{"formula": "YZrIn6", "space_group": "P4/mmm", "property": "orbital make-up of the electronic states", "method": {"name": "r²SCAN, with Löwdin's projections of the states", "program": "our DFT code", "known_error": "In our tests on 61 crystals, our DFT code and VASP agreed within 0.05 eV on a centre and 1 point on a share nine times in ten, but another choice of orbitals often changes a share by 10 to 60% of itself, and typically moves a centre by 0.1 eV, or by 0.3 for an early metal's d and 0.7 for a metal's p."}, "notes": ["Our DFT code projects the states on free atoms' orbitals, made orthogonal by Löwdin's method, and our own script averages over energy, so counts and shares are approximate.", "A shell's centre is the mean energy of the middle 80% of its filled states, over all its element's atoms, and its marks are the means around their 10% and 90% points. Its count includes its share of the bonds, so a formally empty shell has one too.", "Energies are from the Fermi level, and states are counted down to −17 eV. A shell may have gaps between its marks, so its centre is a mean and needn't be a level. Weight in a distant band can pull a mark far out, and the centre too.", "Densities of states are of both spins, and are converged to about 5%, except beside narrow peaks and in dips. Those at the Fermi level are averaged over about 0.1 eV, so beside a steep edge they take in its tail.", "The rest of the states lies in shells that aren't named, such as most elements' outer s, or in no orbital, as between the atoms. Most metals' empty p shells aren't projected on, so their neighbours' counts and shares take in part of that weight.", "The d shell of Y is wide enough to take in part of the neighbours' states, so its weight in the filled states and at the Fermi level can be too high.", "These states are calculated without spin–orbit coupling, which would split In 5p."], "values": {"filled_shells": {"Y 4d": {"electrons_per_atom": 2.4, "centre_eV": -2.42, "lower_mark_eV": -6.1, "upper_mark_eV": -0.6}, "Zr 4d": {"electrons_per_atom": 3.2, "centre_eV": -2.14, "lower_mark_eV": -5.5, "upper_mark_eV": -0.5}, "In 5s": {"electrons_per_atom": 1.1, "centre_eV": -5.8, "lower_mark_eV": -9.0, "upper_mark_eV": -1.8}, "In 5p": {"electrons_per_atom": 2.0, "centre_eV": -3.54, "lower_mark_eV": -7.8, "upper_mark_eV": -1.0}}, "states_at_the_fermi_level_per_eV_per_atom": 0.35, "mean_states_per_eV_per_atom_in_ranges_from_the_fermi_level": {"−1.5 to 0 eV": 0.39, "−0.3 to 0 eV": 0.37, "0 to 0.3 eV": 0.43, "0 to 1.5 eV": 0.6}, "shares_at_the_fermi_level_percent": {"In 5p": 39, "Zr 4d": 23, "In 5s": 20, "Y 4d": 13, "the rest": 4}, "states_at_the_fermi_level_per_eV_per_atom_of_its_element": {"Y 4d": 0.36, "Zr 4d": 0.64, "In 5s": 0.095, "In 5p": 0.18}}, "structure": {"cell": {"a": 4.552, "c": 9.045}, "sites": [["Y", "1a", 0, 0, 0], ["Zr", "1b", 0, 0, 0.5], ["In", "1c", 0.5, 0.5, 0], ["In", "1d", 0.5, 0.5, 0.5], ["In", "4i", 0, 0.5, 0.2563]], "relaxed_in": "r²SCAN", "starting_structure": "a calculated one from the Alexandria database"}, "ground_state": {"method": "r²SCAN", "program": "our DFT code", "energy_above_hull_meV_per_atom": 19, "magnetic_order": "none"}, "notes_on_the_results": {"notes": ["Within 1.5 eV of the Fermi level the density of states, per eV and atom and averaged over about 0.1 eV, is highest (0.84) at +1.30 eV. Within 1.5 eV of the Fermi level it is lowest (0.30) at −0.05 eV."]}, "run_times": {"this_property": ["Our DFT code, r²SCAN single point with density of states (8 atoms, 256 k-points, 1,800-point k-mesh for the density of states): 16 s on 16 vCPUs (AMD EPYC)."]}}